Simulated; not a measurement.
{"material": "amorphous SiO₂/largely crystalline HfO₂ with an oxide layer of 75% Rb and 25% Ta", "family": "dipole layers between amorphous silica and largely crystalline hafnia", "design": {"dopant": "Ta", "codopant": "Rb", "share": 75}, "added_cations_1e14_per_cm2": {"Rb": 5.44, "Ta": 1.81}, "method": "Learned potentials made this structure. NEP89 quenched the two films, and PET-MAD relaxed them, and then, with every mass set to 25 u, melted the middle of the stack at 5000 K, held it at 3200 K for 4.5 ps, cooled it to 1400 K in 9 ps and then to 100 K, and relaxed it. r²SCAN in our DFT code at 500 eV (PAW, Γ point, dipole correction) then relaxed it for up to 12 steps, towards 0.12 eV/Å. Atoms tagged 0 stayed where the potentials put them, and those tagged 2 moved as one body. The undoped stacks' and crystalline oxides' values were calculated beforehand in our DFT code, with the same PAW files. A threshold shift is the vacuum step of a blank, which is the same stack with a layer of HfO₂, less this stack's.", "check_against_measurements": {"summary": "This method missed its check against measured shifts twice. At first, against the stack with no layer, only three of La, Al, Y, Mg and Sc had the right sign, where four were asked. The blank was brought in after that, and Ti, Ta, Sr and three lanthanides were tried, the last with Y standing in for them in the melt. Differences between layers were then 0.32 V off (root mean square), where 0.25 was allowed and predicting no change gives 0.44. Against the blank, ten of the 11 shifts were too negative, and two of the three measured as positive weren't reproduced. The most negative shift was about twice the largest reported for it, and for the four new elements with negative measured shifts, differences were no better than predicting none. So the check supports a large change's direction, and not its size. Most measured doses are unknown, and two values are inferred from abstracts. The other elements, and the gap, thickness and energy, are unchecked.", "properties": {"threshold shift": {"bar": "missed, with differences between layers 0.32 V off, where 0.25 was allowed and predicting no change gives 0.44, and two of three measured positive shifts not reproduced", "least_change_taken_as_resolved": "0.75 V"}}}, "limits": "There is no silicon channel, gate metal or fixed charge, and the layer was put at the interface by hand. The potentials have no explicit long-range electrostatics. PET-MAD's energies favour large dipoles more than r²SCAN's do, so it probably exaggerates differences between layers. The slab's free faces can set its gap. The melt's height is fixed by an assumed volume for each oxide, which the added thickness mostly repeats.", "zero_of_the_shifts": "The blank only adds HfO₂ to HfO₂, which should shift nothing, yet its vacuum step lies 0.26 ± 0.05 V from that of the stack with no layer, for an unknown cause. So the zero of these shifts is unsure by about that much, and those from the blank were mostly more negative than the measured ones.", "cells": 122, "threshold_shift_V": {"mean": -1.514, "standard_error": 0.102}, "added_thickness_angstrom": {"mean": 3.031, "standard_error": 0.026}, "slab_gap_r2SCAN_plus_HSE06_opening_eV": {"mean": 4.171, "standard_error": 0.295}, "energy_per_cation_from_crystalline_oxide_eV": {"mean": -1.534, "standard_error": 0.034}, "single_cells_shifts_V": [0.39, -1.26, 0.35, -1.12, -0.26, -1.55, -2.09, -0.66, -1.09, -0.51, -0.18, -2.39, -0.11, 0.05, -2.29, -2.19, -0.32, -0.13, -1.97, -0.93, 0.03, -0.08, -0.59, -1.11, -2.66, -1.65, -1.54, -1.25, -0.73, -0.93, -0.79, -1.81, -0.41, -1.79, -0.02, -2.1, -0.93, -0.66, -0.2, -2.22, -1.43, -1.64, -3.31, -0.58, -1.01, -0.27, -1.82, -2.85, -1.1, -3.14, 0.58, -1.85, -3.38, -1.71, -1.77, 0.17, -0.91, -2.44, 0.28, -1.79, -2.46, -1.51, -1.33, -1.1, -3.91, -1.88, -0.27, 0.96, -1.25, -1.17, -2.38, -2.64, -0.42, -3.33, -2.89, -2.39, -1.42, -1.84, -1.39, -4.58, -3.12, -1.25, -1.77, -3.41, -2.28, -1.43, -0.92, -0.29, -3.54, -0.57, -1.89, -1.19, -1.83, -5.05, -2.17, -2.24, 0.23, 0.32, -0.94, -1.47, -1.24, -1.98, -3.7, -1.65, -3.17, -2.03, -1.01, -2.99, -2.03, -1.15, -2.63, -3.18, -2.74, -1.65, -1.26, -3.21, -1.18, -1.33, -1.25, -1.28, -1.34, -1.07], "report": "Means over 122 cells, each ± its standard error. Of its oxygens, 56% also bind Si and 44% Hf. Its depths have a standard deviation of 1.9 Å.\nTa: effective coordination number 4.7, with Ta–O bonds of 1.92 Å. Of its oxygens, 21% also bind Si and 63% Hf. Its depths have a standard deviation of 1.6 Å.\nAgainst the stack with no layer, Si–O–Si bridges change by +1.3 ± 0.2 a cell, and oxygens on just one Si by −2.3 ± 0.3. Against the blank, whose HfO₂ itself opens about two bridges, they change by +3.3 ± 0.2 and −6.3 ± 0.3.\nCells with an O–O bond: 2.\nThickness added to the stack with no layer: +3.03 ± 0.03 Å. The melt was held 2.93 Å taller, by an assumed 40.4 Å³ for each added cation with its oxygen, so this thickness mostly repeats an input.\nGap of the whole slab: 4.17 ± 0.29 eV, against 5.09 in the blank. It is r²SCAN's mean of 3.31 eV, plus the 0.86 eV that HSE06 adds in 3 of the cells.\nIn r²SCAN the highest filled state lies 93% on O, with 27% in the two unmelted outer layers. In r²SCAN the lowest empty state lies 55% on O, 15% on Si, 12% on Ta, 12% on Hf, 5% on Rb, with 41% in the two unmelted outer layers. A state's shares are as our DFT code divides it among the atoms, and another division would give other shares.\nEnergy to take in a cation from Rb₂O (space group 225, relaxed in r²SCAN in VASP) and Ta₂O₅ (space group 15, relaxed in r²SCAN in VASP): −1.53 ± 0.03 eV. It includes what the fast quench leaves in the glass.\nr²SCAN's root mean square force on the melted atoms was 0.34 eV/Å before it relaxed them. The largest force left in a cell has a median of 0.10 eV/Å, and is at most 2.11.", "run_times": ["melt and quench of 2 cells with the learned potential PET-MAD, 64 runs (160 atoms): 2,483 to 6,581 s each on 4 vCPUs (AMD EPYC, Intel Xeon).", "r²SCAN relaxation in our DFT code, 122 runs (160 atoms): 119 to 1,539 s each on 16 vCPUs (AMD EPYC, Intel Xeon).", "HSE06 single point in our DFT code, 3 runs (160 atoms): 380 to 467 s each on 16 vCPUs (AMD EPYC)."]}